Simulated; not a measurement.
{"formula": "K3LiCd2F9", "space_group": "P-3m1", "property": "Bader charges", "method": {"name": "r²SCAN, with Bader's analysis of the density", "program": "our DFT code", "known_error": "In our tests on over 100 crystals, our DFT code's and VASP's mean charges of an element differed by 0.01 e in the median, and by about 0.3 e at most, in perchlorates, where our DFT code's match a calculation with all the electrons."}, "notes": ["A Bader charge is not an oxidation state: in a salt it's usually smaller, and in an alloy it also counts how the atoms share the space.", "Our own script averages the atoms' charges, and gives any maximum of the density on a bond between two like atoms of a non-metal or metalloid to those atoms.", "Electrons between the atoms, as in an electride, count as an atom's unless the density has a maximum there.", "The remaining notes are on the crystal's structure and ground state.", "Without a U, r²SCAN can turn an insulating oxide or halide with moments into a metal.", "r²SCAN can give a metal moments that are too large, or that the real one lacks, and can choose the wrong order."], "caution": "The crystal's structure or ground state is in some doubt; see the notes after the results.", "values": {"mean_charges_e": {"K": 0.91, "Li": 0.92, "Cd": 1.57, "F": -0.75}, "mean_basin_volumes_Å3": {"K": 19.4, "Li": 2.9, "Cd": 12.7, "F": 15.2}}, "structure": {"cell": {"a": 5.92, "c": 7.346}, "sites": [["K", "1a", 0, 0, 0], ["K", "2d", "1/3", "2/3", 0.3524], ["Li", "1b", 0, 0, 0.5], ["Cd", "2d", "1/3", "2/3", 0.8195], ["F", "3e", 0.5, 0, 0], ["F", "6i", 0.1599, 0.8401, 0.6611]], "relaxed_in": "r²SCAN", "starting_structure": "a calculated one from the Alexandria database"}, "ground_state": {"method": "r²SCAN", "program": "our DFT code", "energy_above_hull_meV_per_atom": 19, "magnetic_order": "ferromagnetic", "kind_of_order_is_decided_in_this_method": false}, "notes_on_the_results": {"notes": ["The remaining notes are on the crystal's structure and ground state.", "The magnetic order is undecided, since a rougher run with opposed spins, which are slight within the atomic spheres, ended near or below parallel spins and wasn't followed up.", "The ground state's Fermi level lies about 0.2 eV below a gap of about 5.1 eV, with 1 hole between them for every 15 atoms."]}, "run_times": {"this_property": ["Our DFT code, r²SCAN single point with Bader charges (15 atoms, 525 k-points, spin-polarised): 50 s on 16 vCPUs (Intel Xeon)."]}}